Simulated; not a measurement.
{"formula": "Ba2Ru2As2N", "space_group": "C2/m", "property": "Bader charges", "method": {"name": "r²SCAN, with Bader's analysis of the density", "program": "our DFT code", "known_error": "In our tests on over 100 crystals, our DFT code's and VASP's mean charges of an element differed by 0.01 e in the median, and by about 0.3 e at most, in perchlorates, where our DFT code's match a calculation with all the electrons."}, "notes": ["A Bader charge is not an oxidation state: in a salt it's usually smaller, and in an alloy it also counts how the atoms share the space.", "Our own script averages the atoms' charges, and gives any maximum of the density on a bond between two like atoms of a non-metal or metalloid to those atoms.", "Electrons between the atoms, as in an electride, count as an atom's unless the density has a maximum there."], "values": {"mean_charges_e": {"Ba": 1.27, "Ru": 0.08, "As": -0.75, "N": -1.19}, "mean_basin_volumes_Å3": {"Ba": 25.9, "Ru": 18.8, "As": 25.2, "N": 13.2}}, "structure": {"cell": {"a": 11.68, "b": 4.117, "c": 7.616, "beta": 123.3}, "sites": [["Ba", "4i", 0.4401, 0, 0.6852], ["Ru", "4i", 0.1785, 0, 0.057], ["As", "4i", 0.1962, 0, 0.7532], ["N", "2a", 0, 0, 0]], "relaxed_in": "r²SCAN", "starting_structure": "a calculated one from the Alexandria database"}, "ground_state": {"method": "r²SCAN", "program": "our DFT code", "energy_above_hull_meV_per_atom": 18, "magnetic_order": "none"}, "run_times": {"this_property": ["Our DFT code, r²SCAN single point with Bader charges (7 atoms, 672 k-points): 17 s on 16 vCPUs (AMD EPYC)."]}}